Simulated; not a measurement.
{"material": "ZrO2 with La on 12.5% of the cation sites and compensating vacancies on 3.12% of the O sites, with the dopants in quasi-random arrangement 3, stress-free", "series": ["ZrO2 with 4 La on cation sites and 2 anion vacancies, in a cell of 32 formula units, stress-free: the dopants' arrangement changes", "ZrO2 with 4 X on cation sites and 2 anion vacancies, in a cell of 32 formula units, with the dopants in quasi-random arrangement 3, stress-free: the element X changes", "ZrO2 with 2n La on cation sites and n anion vacancies, in a cell of 32 formula units, with the dopants in quasi-random arrangement 3, stress-free: the number n changes"], "method": "Plane-wave PAW DFT in our DFT code, with static nuclei, in a neutral periodic cell of 32 formula units, Zr28La4O62. Structures were searched with the learned potential PET-MAD, which also proposed the steps, and relaxed on r²SCAN+rVV10's forces at the k-point (¼, ¼, ¼). Values in r²SCAN, PBEsol and LDA are each relaxed again in that functional, on its own lattice, and HSE06's are single points on the r²SCAN+rVV10 structures. Energies, gaps and charges are taken on four k-points that include Γ, after a search for lower electronic states, which also tries spin in the main method, and in the others if the gap is narrow. A gap is between the last filled and the first empty level there, a defect's included. The smooth cutoff is centred at 570 eV, or 510 eV in HSE06. The cell's edges are free and its angles held. The polar phase's long axis is a, its polar and spacer layers alternate along b, and its polar axis is c. Space groups are those of the pure oxides. The starting state was tested for a plateau by relaxing its atoms further, towards 0.001 eV/Å, and then its cell if they moved, and any fall of over 0.5 meV per formula unit was kept. The reversed states and any minimum on a route weren't tested so. The cations are in one fixed quasi-random arrangement. Coordinations are Hoppe's effective ones, with their weighted bond lengths. The dopants' and vacancies' sites aren't searched again in the reversed state, so it can differ in energy. Uniform reversal is a climbing elastic band on which the rows of anions along c are held in step, as is the ions' net shift along a and b. The atoms are otherwise free. A barrier is its top over the starting state. That top wasn't tested for a second unstable direction, so a lower way may lie beside it. The polarisation is half the charge that a reversal moves along c, by Berry phases. Those phases, and the images' and the reversed state's energies, are at (¼, ¼, ¼). The steepest slope is the field along c at which the band's own path would run downhill throughout. Nothing is relaxed in a field, so it only estimates the intrinsic coercive field. Real films switch by nuclei and moving walls, at lower fields. The free path holds no atoms, and its barrier depends on the cell's size. It was searched with PET-MAD, on which its way between the saddles rests. The other methods have only the saddle that is highest in the main one.", "known_errors": ["The checks against measurements give mean differences, for r²SCAN+rVV10 unless another method is named. Our marks were set beforehand. A value's is in brackets, and changes between compositions or stresses have to be within 50% of their size, with 80% going the right way.", "The polarisation by the tetragonal route, against spontaneous ones inferred from Y-doped HfO2 films: 12% off on 3 values (mark 20%). This met our marks.", "That polarisation, against √3 times the remanent one of (111) HfO2 films with Ce, Y or Zr: 2.1 times as large on 5 values (mark 20%); the changes are 46% off; 2 of 2 go the right way. This missed our marks. A remanent value counts only the part of a film that is polar and switches.", "The steepest slope of a uniform reversal's energy against its polarisation, on the route where it's least, against the coercive fields along c of (111) HfO2 films with Ce, Y or Zr: 7.7 times as large on 5 values (mark 50%). This missed our marks. Films switch by nuclei and moving walls.", "Barriers have no measured values. Other dopants weren't checked, nor the effects of vacancies or strain.", "VASP's r²SCAN+rVV10 differs by 4% on 22 barriers (of 74 meV per formula unit on average).", "In undoped crystals, on 24 barriers (of 106 meV per formula unit on average), the differences from the RPA are 5% for r²SCAN+rVV10, 7% for r²SCAN, 5% for PBEsol, 9% for LDA and 12% for HSE06.", "The free path is searched twice, the second time harder, and the lower sound one is kept. ", "Our DFT code warns that the Berry phases' mesh is coarse, but 2×2×4 k-points changed 15 polarisations by 0.3% at most.", "Another quasi-random arrangement of the dopants changed 48 uniform barriers by 11% on average, and 37 meV per formula unit at most."], "starting_state": {"r²SCAN+rVV10": {"a_b_c_A": [5.31, 5.14, 5.17], "volume_per_cation_site_A3": 35.28, "by_element": {"La": {"coordination": 7.0, "bond_A": 2.413, "bader_charge_e": 2.15}, "Zr": {"coordination": 6.4, "bond_A": 2.142, "bader_charge_e": 2.67}, "O": {"coordination": 3.2, "bond_A": 2.155, "bader_charge_e": -1.35}}, "mean_anion_shifts_from_fluorite_A": {"tetragonal_along_a": 0.317, "polar_along_c": 0.238, "antipolar_along_c": 0.234}}, "gap_eV": {"r²SCAN+rVV10": 4.1, "HSE06": 5.19}}, "uniform_reversal": {"by the tetragonal structure": {"motion": "The threefold oxygens go back through their fluorite sites, and the same layers end polar.", "no_band_to_a_reversed_state": "In r²SCAN+rVV10 the reversed state relaxed to a structure nearer to the tetragonal phase. It ended 0.28 Å rms from the pure tetragonal phase, with 0 atoms over 0.7 Å from its sites, and 14% of the way to the polar phase.", "r²SCAN+rVV10": {"tetragonal_minimum": "a distorted one, in which only 57% of the Hf and Zr that could have eight bonds keep them", "anions'_mean_travel_against_the_cations_A": 0.25, "effective_charge_of_an_anion_over_that_travel_e": -1.98, "images": {"charge_switched_uC_per_cm2": [0.0, 4.0, 9.4, 17.7, 31.0, 40.2, 43.5], "energy_meV_per_formula_unit": [0.0, 7.8, 23.5, 30.7, 20.9, -4.8, -16.5], "largest_force_left_eV_per_A": 0.08}}, "top": {"r²SCAN+rVV10": {"a_b_c_A": [5.28, 5.164, 5.189], "volume_per_cation_site_A3": 35.37, "by_element": {"La": {"coordination": 7.5, "bond_A": 2.427, "bader_charge_e": 2.15}, "Zr": {"coordination": 6.3, "bond_A": 2.139, "bader_charge_e": 2.68}, "O": {"coordination": 3.2, "bond_A": 2.158, "bader_charge_e": -1.35}}, "mean_anion_shifts_from_fluorite_A": {"tetragonal_along_a": 0.24, "polar_along_c": 0.128, "antipolar_along_c": 0.125}}, "gap_eV": {"r²SCAN+rVV10": 3.94, "HSE06": 5.01}}}, "with the layers changing roles": {"motion": "The spacer layers turn polar as the polar ones turn into spacers. Halfway is the Pbcn structure, or the tetragonal one where the antipolar shift vanishes.", "no_band_to_a_reversed_state": "In r²SCAN+rVV10 the reversed state relaxed to a structure nearer to the tetragonal phase. It ended 0.25 Å rms from the pure tetragonal phase, with 0 atoms over 0.7 Å from its sites, and 13% of the way to the polar phase."}, "across the cation planes": {"motion": "The threefold oxygens go on through a plane of cations, by the Pbcm structure. That moves charge the opposite way to the other two routes.", "barrier_meV_per_formula_unit": {"r²SCAN+rVV10": 154.2, "r²SCAN": 159.0, "PBEsol": 151.4, "LDA": 158.9, "HSE06": 170.4}, "polarisation_uC_per_cm2": {"r²SCAN+rVV10": 66.5, "r²SCAN": 68.0, "PBEsol": 67.1, "LDA": 67.7}, "steepest_slope_as_a_field_there_and_back_MV_per_cm": {"r²SCAN+rVV10": [16.0, 27.0], "r²SCAN": [15.1, 27.0], "PBEsol": [15.3, 26.5], "LDA": [17.1, 27.6]}, "reversed_state's_energy_meV_per_formula_unit": {"r²SCAN+rVV10": 63.2, "r²SCAN": 60.2, "PBEsol": 58.0, "LDA": 64.1}, "r²SCAN+rVV10": {"anions'_mean_travel_against_the_cations_A": 0.746, "effective_charge_of_an_anion_over_that_travel_e": -2.02, "images": {"charge_switched_uC_per_cm2": [0.0, 7.9, 18.5, 34.2, 53.7, 75.1, 93.1, 110.4, 124.5, 128.6, 132.9], "energy_meV_per_formula_unit": [0.0, 12.5, 48.2, 87.5, 135.6, 154.1, 142.5, 115.1, 104.4, 83.4, 63.2], "largest_force_left_eV_per_A": 0.08}}, "top": {"r²SCAN+rVV10": {"a_b_c_A": [5.328, 5.09, 5.169], "volume_per_cation_site_A3": 35.05, "by_element": {"La": {"coordination": 6.9, "bond_A": 2.414, "bader_charge_e": 2.14}, "Zr": {"coordination": 6.0, "bond_A": 2.125, "bader_charge_e": 2.66}, "O": {"coordination": 3.0, "bond_A": 2.132, "bader_charge_e": -1.34}}, "mean_anion_shifts_from_fluorite_A": {"tetragonal_along_a": 0.307, "polar_along_c": 0.662, "antipolar_along_c": 0.657}}, "gap_eV": {"r²SCAN+rVV10": 3.74, "HSE06": 4.81}}}}, "lowest_free_path_found": {"search": "PET-MAD relaxed 2 paths, towards 1 reversed state. The one that was kept, by its r²SCAN+rVV10 top, began as the route across the cation planes, taken by single rows of oxygen. It has 8 high summits in PET-MAD, of which r²SCAN+rVV10 refined 1.", "barrier_meV_per_formula_unit": {"r²SCAN+rVV10": 74.0, "r²SCAN": 73.4, "PBEsol": 69.8, "LDA": 74.2, "HSE06": 75.2}, "r²SCAN+rVV10": {"barrier_eV_per_cell": 2.37, "barrier_over_the_lowest_uniform_one": 0.48, "rows_of_oxygen_at_the_top": {"under a fifth of the way": 0, "on their way": 1, "over four fifths of the way": 7}}, "top": {"r²SCAN+rVV10": {"a_b_c_A": [5.334, 5.149, 5.149], "volume_per_cation_site_A3": 35.36, "by_element": {"La": {"coordination": 6.6, "bond_A": 2.382, "bader_charge_e": 2.13}, "Zr": {"coordination": 6.3, "bond_A": 2.139, "bader_charge_e": 2.67}, "O": {"coordination": 3.2, "bond_A": 2.151, "bader_charge_e": -1.34}}, "mean_anion_shifts_from_fluorite_A": {"tetragonal_along_a": 0.243, "polar_along_c": 0.94, "antipolar_along_c": 0.94}}, "gap_eV": {"r²SCAN+rVV10": 3.67, "HSE06": 4.76}}}, "r²SCAN+rVV10_structure_at_the_top_across_the_cation_planes": {"cell_A": [[10.656, 0.0, 0.0], [0.0, 10.181, 0.0], [0.0, 0.0, 10.338]], "fractional_positions": {"La": "0.0088 0.0042 0.9825; 0.2526 0.2455 0.4682; 0.2506 0.5041 0.2211; 0.7477 0.9950 0.7215", "Zr": "0.9968 0.0020 0.4633; 0.9806 0.2480 0.2269; 0.9855 0.2404 0.7071; 0.0162 0.5124 0.9817; 0.0196 0.5107 0.4688; 0.9950 0.7334 0.2341; 0.9804 0.7041 0.7300; 0.2403 0.0117 0.2132; 0.2482 0.0242 0.7206; 0.2639 0.2351 0.9791; 0.2369 0.5086 0.7144; 0.2670 0.7423 0.9628; 0.2627 0.7409 0.4811; 0.5195 0.0109 0.9619; 0.5144 0.0160 0.4823; 0.4839 0.2386 0.2231; 0.4898 0.2393 0.7208; 0.5122 0.5136 0.9689; 0.5139 0.5209 0.4759; 0.4890 0.7392 0.2246; 0.4741 0.7508 0.7276; 0.7328 0.0300 0.2381; 0.7604 0.2417 0.9797; 0.7678 0.2566 0.4764; 0.7306 0.5157 0.2288; 0.7266 0.5045 0.7087; 0.7557 0.7224 0.9652; 0.7686 0.7395 0.4773", "O": "0.1262 0.1623 0.1038; 0.1075 0.1230 0.3435; 0.1088 0.1175 0.6082; 0.1347 0.1441 0.8437; 0.0450 0.4291 0.2554; 0.2020 0.4603 0.4852; 0.0565 0.4223 0.7182; 0.1799 0.4137 0.9803; 0.1159 0.6572 0.0887; 0.1223 0.6652 0.3527; 0.1174 0.6533 0.5997; 0.1269 0.6372 0.8474; 0.0602 0.9136 0.2147; 0.1606 0.9041 0.5068; 0.2096 0.9201 0.0088; 0.3841 0.0932 0.0943; 0.3852 0.0830 0.3465; 0.3780 0.1025 0.6052; 0.3777 0.1103 0.8508; 0.3027 0.2903 0.2275; 0.4533 0.3408 0.4674; 0.3094 0.3292 0.7238; 0.4318 0.3396 0.9990; 0.3854 0.6260 0.0860; 0.3897 0.6226 0.3572; 0.3734 0.6108 0.6032; 0.3724 0.5958 0.8440; 0.3198 0.8350 0.2336; 0.4261 0.8419 0.5034; 0.2778 0.8304 0.7411; 0.4440 0.8302 0.9345; 0.6233 0.1450 0.0982; 0.6251 0.1509 0.3472; 0.6198 0.1619 0.5903; 0.6195 0.1605 0.8522; 0.5510 0.4293 0.2306; 0.6938 0.4416 0.4886; 0.5533 0.4241 0.7338; 0.6870 0.4230 0.9804; 0.6236 0.6474 0.0976; 0.6324 0.6560 0.3493; 0.6223 0.6625 0.6045; 0.6242 0.6515 0.8424; 0.5861 0.9064 0.2198; 0.6794 0.9164 0.4893; 0.5395 0.9328 0.7285; 0.6965 0.9111 0.9653; 0.8586 0.1115 0.1078; 0.8692 0.1194 0.3484; 0.8770 0.1121 0.5823; 0.8775 0.1433 0.8457; 0.7981 0.3370 0.2560; 0.9587 0.3259 0.4787; 0.8067 0.3312 0.6852; 0.9296 0.3428 0.0220; 0.8684 0.6274 0.1063; 0.8738 0.6064 0.3541; 0.8715 0.5996 0.5988; 0.8662 0.5768 0.8482; 0.8721 0.8603 0.3531; 0.9049 0.8512 0.6214; 0.9189 0.8149 0.8925"}}, "notes_on_the_results": {"doubts": ["On the route across the cation planes, in r²SCAN+rVV10, r²SCAN, PBEsol and LDA, an atom ends on another site than its own, as when it fills a vacancy. That hop is part of the route's energies and of the charge that it moves."]}, "run_times": ["tighter r²SCAN+rVV10 relaxations of the phases in our DFT code, 4 runs (94 atoms): 60 to 124 s each on 8 vCPUs (AMD EPYC, Intel Xeon).", "one route's r²SCAN+rVV10 relaxations and elastic bands in our DFT code, with starts and steps from PET-MAD, 3 runs (94 atoms): 864 to 2,666 s each on 8 vCPUs (Intel Xeon).", "a search for paths with PET-MAD, and its r²SCAN+rVV10 saddles in our DFT code, 2 runs (94 atoms): 666 to 692 s each on 16 vCPUs (AMD EPYC).", "r²SCAN+rVV10 single points in our DFT code, with a search for lower electronic states and Bader charges (94 atoms): 1,744 s on 8 vCPUs (Intel Xeon).", "the phases, bands and saddle relaxed again in r²SCAN, in our DFT code, with steps from PET-MAD (94 atoms): 945 s on 8 vCPUs (Intel Xeon).", "tighter r²SCAN relaxations of the phases in our DFT code (94 atoms): 687 s on 8 vCPUs (Intel Xeon).", "r²SCAN single points in our DFT code, with a search for lower electronic states (94 atoms): 763 s on 8 vCPUs (Intel Xeon).", "the phases, bands and saddle relaxed again in PBEsol, in our DFT code, with steps from PET-MAD (94 atoms): 815 s on 8 vCPUs (Intel Xeon).", "tighter PBEsol relaxations of the phases in our DFT code (94 atoms): 200 s on 8 vCPUs (Intel Xeon).", "PBEsol single points in our DFT code, with a search for lower electronic states (94 atoms): 275 s on 8 vCPUs (Intel Xeon).", "the phases, bands and saddle relaxed again in LDA, in our DFT code, with steps from PET-MAD (94 atoms): 1,536 s on 8 vCPUs (Intel Xeon).", "tighter LDA relaxations of the phases in our DFT code (94 atoms): 207 s on 8 vCPUs (AMD EPYC).", "LDA single points in our DFT code, with a search for lower electronic states (94 atoms): 141 s on 8 vCPUs (Intel Xeon).", "HSE06 single points in our DFT code, with a search for lower electronic states (94 atoms): 52 s on one H100.", "r²SCAN+rVV10 single points in our DFT code, with a search for lower electronic states and Berry phases (94 atoms): 797 s on 8 vCPUs (AMD EPYC).", "r²SCAN single points in our DFT code, with a search for lower electronic states and Berry phases (94 atoms): 647 s on 8 vCPUs (AMD EPYC).", "PBEsol single points in our DFT code, with a search for lower electronic states and Berry phases (94 atoms): 165 s on 8 vCPUs (Intel Xeon).", "LDA single points in our DFT code, with a search for lower electronic states and Berry phases (94 atoms): 346 s on 8 vCPUs (Intel Xeon)."]}